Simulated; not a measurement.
{"formula": "CaUSbO2", "space_group": "I4mm", "property": "plasma frequency and Fermi velocity", "method": {"name": "r²SCAN", "program": "The DFT code and BoltzTraP2 26.3.1", "known_error": "In our tests on 28 metals, its plasma frequencies missed the measured ones by 13% in the median and were mostly too high, most of all in the magnets Fe and FeSn, at 1.7 and 2.6 times the measured."}, "notes": ["BoltzTraP2 interpolated the bands from 9044 irreducible k-points. The sums over the Fermi surface are at 300 K, without spin–orbit coupling, averaged over magnetic domains. The plasma frequency is Drude's, unscreened. All electrons are taken to have one mean free path λ, which isn't calculated. Correlations that make electrons heavier are left out.", "In reality an actinide's 5f bands are much changed by spin–orbit coupling and by correlation, which are left out, so these figures are only a rough guide wherever those bands reach the Fermi level.", "These are the figures of the magnetic order that is given, and can change much with that order.", "The remaining notes are on the crystal's structure and ground state.", "A partly filled 5f shell has several states in r²SCAN, and a calculation can end in one that is up to 0.1 eV per atom above the lowest, with another gap and another ranking of the magnetic orders. In our tests, r²SCAN's volumes for metals with moments on uranium ran from 4% too small to 7% too large.", "DFT can miss strong correlation in the 5f bands of uranium, so the real states at the Fermi level may be quite different.", "Without a U, r²SCAN can turn an insulating oxide or halide with moments into a metal.", "r²SCAN can give a metal moments that are too large, or that the real one lacks, and can choose the wrong order."], "caution": "The crystal's structure or ground state is in some doubt; see the notes after the results.", "structure": {"cell": {"a": 3.884, "c": 13.111}, "sites": [["Ca", "2a", 0, 0, 0], ["U", "2a", 0, 0, 0.322], ["Sb", "2a", 0, 0, 0.6606], ["O", "4b", 0, 0.5, 0.3986]], "relaxed_in": "r²SCAN", "starting_structure": "a calculated one from the Alexandria database"}, "values": {"plasma_frequency_eV": 2.49, "rms_fermi_velocity_1e5_m_per_s": 3.99, "resistivity_times_mean_free_path_1e-16_ohm_m2": 35.4, "lowest_plasma_frequency_eV": 0.22, "highest_plasma_frequency_eV": 3.05, "resistivity_times_mean_free_path_along_best_axis_1e-16_ohm_m2": 23.7, "resistivity_times_mean_free_path_along_worst_axis_1e-16_ohm_m2": null}, "ground_state": {"method": "r²SCAN", "program": "dft", "energy_above_hull_meV_per_atom": 31, "magnetic_order": "antiferromagnetic", "kind_of_order_is_decided_in_this_method": false}, "notes_on_the_results": {"notes": ["The plasma frequency is 3.05 eV in the ab plane and 0.22 along c, with a root mean square of 2.49. On their own k-mesh, these sums have 0.29 states per eV and atom at the Fermi level.", "The resistivity times λ is 23.7 × 10⁻¹⁶ Ω m² in the ab plane and 3100 along c, with a harmonic mean of 35.4. A product of over 999 isn't given as a value, since it is only rough, and the k-mesh's noise can make it far too low.", "The remaining notes are on the crystal's structure and ground state.", "The ground state's moments on uranium are the spins alone, without the orbital moments that spin–orbit coupling brings. The real moments on uranium, and their order, may be quite different, and in many such metals they vanish.", "The magnetic order is undecided, since the lowest states are too close to rank with confidence.", "In its magnetic order, a distortion shifts atoms by up to 0.02 Å, which is averaged out in the structure that is given.", "Spin–orbit coupling takes the ground state's density of states at the Fermi level from 0.30 to 0.37 per eV per atom."]}, "run_times": {"this_property": ["r²SCAN single point with band energies, 31 runs (20 atoms, 400 k-points, spin-polarised): from 3.3 min (bands at 320 k-points) to 11 min (bands at 603 k-points) on 16 vCPUs, summing to 3.6 h.", "BoltzTraP2, band interpolation and Boltzmann transport, 4 runs (20 atoms, 18 bands): from 5 s (163 irreducible k-points) to 11 s (1,161 irreducible k-points) on 4 vCPUs (AMD EPYC), summing to 29 s.", "BoltzTraP2, band interpolation and Boltzmann transport, 2 runs (20 atoms, 18 bands): 34 s (3,232 irreducible k-points) and 4.2 min (9,044 irreducible k-points) on 32 vCPUs (AMD EPYC).", "Together these used 60 vCPU-hours."]}}